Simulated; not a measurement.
{"formula": "PtS2", "space_group": "R-3m", "property": "band gap under pressure", "method": {"name": "r²SCAN+rVV10, from cells of slightly less and more volume with the shape and atoms relaxed, at 0 K", "program": "dft", "known_error": "In our tests of r²SCAN on nine mostly stiff crystals without moments, the gap's dE/d ln V was on average 1.0 eV from the measured one and its dE/dP 7 meV per GPa, though a soft crystal's error per GPa can be many times that."}, "notes": ["Its molecules, chains or layers are only weakly bound to one another, so the modulus, and any slope per GPa, is rough.", "The slopes leave out spin–orbit coupling, which can change them."], "caution": "The crystal's structure or ground state is in some doubt; see the notes after the results.", "values": {"gap_slope_with_pressure_meV_per_GPa": -160, "gap_slope_with_log_volume_eV": 4.54, "least_direct_gap_slope_with_log_volume_eV": 3.02, "hydrostatic_bulk_modulus_GPa": 28.4}, "structure": {"cell": {"a": 3.54, "c": 31.952}, "sites": [["Pt", "6c", 0, 0, 0.0805], ["S", "6c", 0, 0, 0.214], ["S", "6c", 0, 0, 0.3754]], "relaxed_in": "r²SCAN+rVV10", "starting_structure": "a calculated one from the Open Quantum Materials Database"}, "ground_state": {"method": "r²SCAN+rVV10", "program": "dft", "energy_above_hull_meV_per_atom": 0, "band_gap_eV": 0.97, "band_gap_with_spin_orbit_eV": 1.0, "magnetic_order": "none"}, "notes_on_the_results": {"notes": ["With 2% less and more volume (steps of 0.02 in ln V), and the shape and atoms relaxed, the pressure changes by +0.63 and −0.50 GPa, which is a bulk modulus of 28.4 GPa. Each 1% of volume changes a by 0.03% and c by 0.94%.", "The r²SCAN+rVV10 gap changes by −94 meV when squeezed and by +88 meV when stretched, so dE/d ln V is 4.54 eV and dE/dP is −159.8 meV per GPa.", "The least direct gap changes by −59 meV when squeezed and by +62 meV when stretched, so its dE/d ln V is 3.02 eV and its dE/dP is −106.1 meV per GPa.", "The remaining notes are on the crystal's structure and ground state.", "At its size, the gap in r²SCAN+rVV10 is typically 20 to 40% too narrow, by our tests, and can be under half the real one."]}, "run_times": {"this_property": ["r²SCAN+rVV10 relaxation in a fixed cell, 5 runs (6 atoms, 432 k-points): from 6 s (1 step) to 7 s (3 steps) on 16 vCPUs (AMD EPYC), summing to 32 s.", "r²SCAN+rVV10 single point with band energies, 3 runs (6 atoms, bands at 44 k-points): from 7 s (196 k-points) to 7 s (100 k-points) on 4 vCPUs (AMD EPYC), summing to 21 s.", "Together these used 9.9 vCPU-minutes."]}}